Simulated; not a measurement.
{"formula": "CsLuZnSe3", "space_group": "Cmcm", "property": "refractive index and optical absorption", "method": {"name": "r²SCAN+rVV10 by independent particles, moved to HSE06's gap, without excitons, local fields, phonons or spin–orbit coupling", "program": "dft", "known_error": "In our tests on 54 crystals with direct gaps over 1.2 eV, it missed the refractive index measured below the gap by 3% on average, while Abbe numbers were about a quarter too high, and absorption near the edge was often only half the measured."}, "notes": ["The onsets share the error of HSE06's gap. In our tests on 150 semiconductors to which it gave 1 to 4 eV, HSE06 missed the measured gap by 0.3 eV on average, and was up to about 1 eV too narrow in ionic ones.", "The remaining notes are on the crystal's structure and ground state.", "The gap in r²SCAN+rVV10 is typically 20 to 30% too narrow, by our tests."], "caution": "Some of these results are doubtful; see the notes after them.", "values": {"refractive_index_at_long_wavelengths": 2.3, "electronic_permittivity": 5.3, "refractive_index_at_589_nm": 2.42, "refractive_index_at_589_nm_by_polarisation": {"along a": 2.46, "along b": 2.33, "along c": 2.47}, "birefringence_at_long_wavelengths": 0.116, "birefringence_at_589_nm": 0.145, "abbe_number": 14, "onset_of_direct_absorption_at_1_per_μm_eV": 3.22, "onset_above_band_gap_eV": 0.15, "onset_of_direct_absorption_at_10_per_μm_eV": 3.87, "direct_absorption_at_589_nm_per_μm": 0, "efficiency_of_an_ideal_solar_cell_0.5_μm_thick_by_direct_absorption_percent": 2.4}, "structure": {"cell": {"a": 4.063, "b": 15.814, "c": 10.725}, "sites": [["Cs", "4c", 0, 0.2582, 0.25], ["Lu", "4a", 0, 0, 0], ["Zn", "4c", 0, 0.5407, 0.25], ["Se", "4c", 0, 0.946, 0.25], ["Se", "8f", 0, 0.3825, 0.5547]], "relaxed_in": "r²SCAN+rVV10", "starting_structure": "a calculated one, made by putting other elements into a structure from the Materials Project or the Crystallography Open Database and relaxing it with the learned potential PET-OMat"}, "ground_state": {"method": "r²SCAN+rVV10", "program": "dft", "energy_above_hull_meV_per_atom": 0, "magnetic_order": "none"}, "notes_on_the_results": {"notes": ["Every transition is moved up by 0.52 eV, which makes the least direct gap 3.17 eV, as in HSE06. The band gap in HSE06 is 3.08 eV, and without phonons nothing is absorbed between the two.", "The transition across r²SCAN+rVV10's least direct gap, at Γ, is weak: its Kane energy 2|p|²/m is 0.03 eV, as a mean over polarisations (0.09 along a, 0.00 along b and 0.00 along c). The first transition at that point whose mean Kane energy is 1 eV or more lies 0.29 eV higher.", "Some polarisation reaches 1 per μm at 3.18 eV, and at 3.68 eV all of them do, a spread of 0.50 eV. By axis, it is first reached at 3.18 eV along a, 3.46 eV along b and 3.68 eV along c.", "Up to 10 eV, the mean ε₂, smoothed by 0.1 eV, has peaks of 9.5 at 4.9 eV and 7.7 at 5.7 eV.", "Sunlight (AM1.5G) offers 1.5 mA/cm² above the band gap of 3.08 eV, of which a film 500 nm thick on a mirror, with no reflection at its front, absorbs 0.9 by direct transitions. With only the radiative loss of a perfect absorber with that gap, a film's efficiency would be 2.4%.", "Spin–orbit coupling, which is left out, narrows the band gap by 0.10 eV, and may move the onsets by as much."]}, "run_times": {"this_property": ["HSE06 single point with band energies (12 atoms, 48 k-points, bands at 1 k-point): 56 s on 16 vCPUs (Intel Xeon).", "r²SCAN+rVV10 single point with independent-particle optics (12 atoms, 81 k-points, 166 bands, k·p interpolation between the k-points): 1.9 min on 4 vCPUs (Intel Xeon).", "r²SCAN+rVV10 single point with independent-particle optics (12 atoms, 81 k-points, 1 k-point for the optics, 37 empty bands): 60 s on 4 vCPUs (Intel Xeon).", "Together these used 26 vCPU-minutes."]}}